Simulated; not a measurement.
{"formula": "ThN", "space_group": "Fm-3m", "property": "relaxed structure and ground state", "method": {"name": "vdW-DF2", "program": "VASP 6.6.1", "in_general": "The crystal is relaxed with density functional theory in VASP, a plane-wave PAW code, using vdW-DF2, a nonlocal van der Waals functional, with spin. DFT starts from a learned potential's guess (PET-MAD or PET-OMat) where that lies near the starting structure, and from the starting structure too where the guess goes far. A few collinear magnetic orders are tried wherever a moment survives, and the relaxation keeps the starting symmetry unless such an order lowers it. All this is at 0 K, for perfectly ordered crystals, without zero-point energy, spin–orbit coupling or a Hubbard U. VASP gives the energies, forces and stresses, and our own optimiser moves the atoms and the cell, with the stress corrected for the finite cutoff."}, "notes": ["Thorium has no stable isotope, so this crystal is radioactive."], "structure": {"cell": {"a": 5.292}, "sites": [["Th", "4a", 0, 0, 0], ["N", "4b", 0.5, 0.5, 0.5]], "relaxed_in": "vdW-DF2", "starting_structure": "a measured one from the Crystallography Open Database", "before_relaxation": {"space_group": "Fm-3m", "cell": {"a": 5.15}, "sites": [["Th", "4a", 0, 0, 0], ["N", "4b", 0.5, 0.5, 0.5]]}}, "values": {"volume_Å3_per_atom": 18.53, "density_g_per_cm3": 11.03, "formation_energy_eV_per_atom": -1.606, "band_gap_eV": 0.0, "magnetic_order": "none"}, "measured": ["Measured at an unlisted temperature: a = 5.150 Å (Holleck and Smailos, Journal of Nuclear Materials 91, 237, 1980; COD 1538279). The relaxed volume is 8.5% larger."], "notes_on_the_results": {"notes": ["Relaxed ThN: space group Fm-3m, 2 atoms in the primitive cell, 18.53 Å³ per atom, 11.03 g/cm³", "Neighbours: Th has 6 N at 2.65 Å and 12 Th at 3.74 Å [ThN₆ octahedron]. N has 6 Th at 2.65 Å.", "Formation energy: −1.606 eV per atom, from fcc Th (space group Fm-3m) and N₂ molecules.", "Magnetism: no moments. No lower state came from starting with parallel spins. The first, coarse run had moments, which died in the relaxation.", "Band gap (vdW-DF2): none, so it is a metal. The density of states at the Fermi level, averaged over about 0.1 eV, is 0.60 per eV per atom."]}, "run_times": {"this_calculation": ["VASP, vdW-DF2 single point, 3 runs (2 atoms, light settings): from 13 s (5×5×5 k-mesh, spin-polarised) to 25 s (10×10×10 k-mesh, spin-polarised) on 16 vCPUs (AMD EPYC), summing to 53 s.", "The learned potential PET-OMat, finite-difference Hessian to precondition DFT's relaxation, 3 runs (2 atoms): 8 to 11 s each on 4 vCPUs (Intel Xeon), summing to 29 s.", "VASP, vdW-DF2 relaxation, 3 runs (2 atoms, 3 steps): from 47 s (14×14×14 k-mesh) to 56 s (11×11×11 k-mesh, spin-polarised) on 16 vCPUs (AMD EPYC), summing to 2.6 min.", "VASP, vdW-DF2 single point with band energies (2 atoms, 11×11×11 k-mesh, bands at 108 k-points): 26 s on 16 vCPUs (AMD EPYC).", "Together these used 65 vCPU-minutes."]}}